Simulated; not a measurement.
{"series": "A free film of a compound in the phase monoclinic (P2₁/c) with (111) faces, 6 layers of cations thick, at its crystal's own lattice, bare, doped with 1 × (2 Y for the host's cation and 1 O vacancy) in the cell", "what_changes": "the compound", "about": "These values are gathered from the members' own records, and the series may have further members that aren't given here. A pair of members is compared in the methods that have both. The methods disagree on it if two put it in opposite orders, each by more than any stated margin, and it's otherwise too close to tell if one is within that margin. Signs are counted likewise. A percentage is null where the mean size is within the margin. Agreement between methods doesn't show that they're right.", "quantities": [{"quantity": "the segregation energy from the middle to the top layer, in eV for each atom of the first-named dopant", "methods_and_checks": ["Single points, in VASP unless another code is named, on r²SCAN+rVV10 structures that the learned potential PET-MAD searched, at 0 K with static nuclei. One-shot HSE06 is HSE06's energy and levels on r²SCAN+rVV10's orbitals, without self-consistency. Each member is in the lowest form that was found to keep its phase and its dopants' depth, and their sites in those needn't be alike. r²SCAN+rVV10's segregation energies, against 4 estimated from annealed surfaces (Y in ZrO2 and Al2O3, Ca in MgO and Mg in Al2O3): 143% off on average (our mark is 50%), and 3 are too large in size; 4 of 4 have the right sign. This missed our marks. Their trends across dopants, and the solution energies, are unchecked. A search with twice the effort, from another seed, found a lower form, by over 0.05 eV a cell, in 3 of 35 of the dopants' depths that keep their phase. The largest gain was 1.05 eV a cell, or 70% of their mean solution energy."], "members": [{"member": "HfO2", "r²SCAN+rVV10": -1.099, "r²SCAN": -1.045, "PBEsol": -0.939, "LDA": -0.969, "one-shot HSE06": -0.98}, {"member": "ZrO2", "r²SCAN+rVV10": -0.89, "r²SCAN": -0.849, "PBEsol": -0.787, "LDA": -0.816, "one-shot HSE06": -0.828}, {"member": "Hf0.5Zr0.5O2", "r²SCAN+rVV10": -1.035, "r²SCAN": -0.984, "PBEsol": -0.899, "LDA": -0.924, "one-shot HSE06": -0.936}], "agreement": {"margin": 0.03, "all methods": {"on_each_member's_sign": {"agree": 3, "disagree": 0}, "on_each_pair's_order": {"agree": 3, "disagree": 0}}, "r²SCAN against r²SCAN+rVV10": {"on_each_member's_sign": {"agree": 3, "disagree": 0}, "on_each_pair's_order": {"agree": 3, "disagree": 0}, "mean_difference": 0.0487, "mean_absolute_difference_as_percent_of_the_mean_size": 4.8, "mean_absolute_difference_in_changes_between_members_as_percent_of_their_mean_size": 6.2}, "PBEsol against r²SCAN+rVV10": {"on_each_member's_sign": {"agree": 3, "disagree": 0}, "on_each_pair's_order": {"agree": 3, "disagree": 0}, "mean_difference": 0.133, "mean_absolute_difference_as_percent_of_the_mean_size": 13.2, "mean_absolute_difference_in_changes_between_members_as_percent_of_their_mean_size": 27.3}, "LDA against r²SCAN+rVV10": {"on_each_member's_sign": {"agree": 3, "disagree": 0}, "on_each_pair's_order": {"agree": 3, "disagree": 0}, "mean_difference": 0.105, "mean_absolute_difference_as_percent_of_the_mean_size": 10.4, "mean_absolute_difference_in_changes_between_members_as_percent_of_their_mean_size": 26.8}, "one-shot HSE06 against r²SCAN+rVV10": {"on_each_member's_sign": {"agree": 3, "disagree": 0}, "on_each_pair's_order": {"agree": 3, "disagree": 0}, "mean_difference": 0.0933, "mean_absolute_difference_as_percent_of_the_mean_size": 9.3, "mean_absolute_difference_in_changes_between_members_as_percent_of_their_mean_size": 27.3}}}, {"quantity": "the segregation energy from the middle to the second layer, in eV for each atom of the first-named dopant", "methods_and_checks": ["Single points, in VASP unless another code is named, on r²SCAN+rVV10 structures that the learned potential PET-MAD searched, at 0 K with static nuclei. One-shot HSE06 is HSE06's energy and levels on r²SCAN+rVV10's orbitals, without self-consistency. Each member is in the lowest form that was found to keep its phase and its dopants' depth, and their sites in those needn't be alike. r²SCAN+rVV10's segregation energies, against 4 estimated from annealed surfaces (Y in ZrO2 and Al2O3, Ca in MgO and Mg in Al2O3): 143% off on average (our mark is 50%), and 3 are too large in size; 4 of 4 have the right sign. This missed our marks. Their trends across dopants, and the solution energies, are unchecked. A search with twice the effort, from another seed, found a lower form, by over 0.05 eV a cell, in 3 of 35 of the dopants' depths that keep their phase. The largest gain was 1.05 eV a cell, or 70% of their mean solution energy."], "members": [{"member": "HfO2", "r²SCAN+rVV10": -0.587, "r²SCAN": -0.586, "PBEsol": -0.553, "LDA": -0.566, "one-shot HSE06": -0.602}, {"member": "ZrO2", "r²SCAN+rVV10": -0.559, "r²SCAN": -0.556, "PBEsol": -0.531, "LDA": -0.538, "one-shot HSE06": -0.573}, {"member": "Hf0.5Zr0.5O2", "r²SCAN+rVV10": -0.601, "r²SCAN": -0.597, "PBEsol": -0.555, "LDA": -0.561, "one-shot HSE06": -0.599}], "agreement": {"margin": 0.03, "all methods": {"on_each_member's_sign": {"agree": 3, "disagree": 0}, "on_each_pair's_order": {"agree": 0, "disagree": 0, "too_close_to_tell": 3}}, "r²SCAN against r²SCAN+rVV10": {"on_each_member's_sign": {"agree": 3, "disagree": 0}, "on_each_pair's_order": {"agree": 1, "disagree": 0, "too_close_to_tell": 2}, "mean_difference": 0.00267, "mean_absolute_difference_as_percent_of_the_mean_size": 0.5, "mean_absolute_difference_in_changes_between_members_as_percent_of_their_mean_size": null}, "PBEsol against r²SCAN+rVV10": {"on_each_member's_sign": {"agree": 3, "disagree": 0}, "on_each_pair's_order": {"agree": 0, "disagree": 0, "too_close_to_tell": 3}, "mean_difference": 0.036, "mean_absolute_difference_as_percent_of_the_mean_size": 6.2, "mean_absolute_difference_in_changes_between_members_as_percent_of_their_mean_size": null}, "LDA against r²SCAN+rVV10": {"on_each_member's_sign": {"agree": 3, "disagree": 0}, "on_each_pair's_order": {"agree": 0, "disagree": 0, "too_close_to_tell": 3}, "mean_difference": 0.0273, "mean_absolute_difference_as_percent_of_the_mean_size": 4.7, "mean_absolute_difference_in_changes_between_members_as_percent_of_their_mean_size": null}, "one-shot HSE06 against r²SCAN+rVV10": {"on_each_member's_sign": {"agree": 3, "disagree": 0}, "on_each_pair's_order": {"agree": 0, "disagree": 0, "too_close_to_tell": 3}, "mean_difference": -0.009, "mean_absolute_difference_as_percent_of_the_mean_size": 1.8, "mean_absolute_difference_in_changes_between_members_as_percent_of_their_mean_size": null}}}, {"quantity": "the segregation energy from the second to the top layer, in eV for each atom of the first-named dopant", "methods_and_checks": ["Single points, in VASP unless another code is named, on r²SCAN+rVV10 structures that the learned potential PET-MAD searched, at 0 K with static nuclei. One-shot HSE06 is HSE06's energy and levels on r²SCAN+rVV10's orbitals, without self-consistency. Each member is in the lowest form that was found to keep its phase and its dopants' depth, and their sites in those needn't be alike. r²SCAN+rVV10's segregation energies, against 4 estimated from annealed surfaces (Y in ZrO2 and Al2O3, Ca in MgO and Mg in Al2O3): 143% off on average (our mark is 50%), and 3 are too large in size; 4 of 4 have the right sign. This missed our marks. Their trends across dopants, and the solution energies, are unchecked. A search with twice the effort, from another seed, found a lower form, by over 0.05 eV a cell, in 3 of 35 of the dopants' depths that keep their phase. The largest gain was 1.05 eV a cell, or 70% of their mean solution energy."], "members": [{"member": "HfO2", "r²SCAN+rVV10": -0.513, "r²SCAN": -0.459, "PBEsol": -0.386, "LDA": -0.403, "one-shot HSE06": -0.378}, {"member": "ZrO2", "r²SCAN+rVV10": -0.331, "r²SCAN": -0.293, "PBEsol": -0.256, "LDA": -0.278, "one-shot HSE06": -0.256}, {"member": "Hf0.5Zr0.5O2", "r²SCAN+rVV10": -0.434, "r²SCAN": -0.388, "PBEsol": -0.345, "LDA": -0.363, "one-shot HSE06": -0.336}], "agreement": {"margin": 0.03, "all methods": {"on_each_member's_sign": {"agree": 3, "disagree": 0}, "on_each_pair's_order": {"agree": 3, "disagree": 0}}, "r²SCAN against r²SCAN+rVV10": {"on_each_member's_sign": {"agree": 3, "disagree": 0}, "on_each_pair's_order": {"agree": 3, "disagree": 0}, "mean_difference": 0.046, "mean_absolute_difference_as_percent_of_the_mean_size": 10.8, "mean_absolute_difference_in_changes_between_members_as_percent_of_their_mean_size": 8.8}, "PBEsol against r²SCAN+rVV10": {"on_each_member's_sign": {"agree": 3, "disagree": 0}, "on_each_pair's_order": {"agree": 3, "disagree": 0}, "mean_difference": 0.097, "mean_absolute_difference_as_percent_of_the_mean_size": 22.8, "mean_absolute_difference_in_changes_between_members_as_percent_of_their_mean_size": 28.6}, "LDA against r²SCAN+rVV10": {"on_each_member's_sign": {"agree": 3, "disagree": 0}, "on_each_pair's_order": {"agree": 3, "disagree": 0}, "mean_difference": 0.078, "mean_absolute_difference_as_percent_of_the_mean_size": 18.3, "mean_absolute_difference_in_changes_between_members_as_percent_of_their_mean_size": 31.3}, "one-shot HSE06 against r²SCAN+rVV10": {"on_each_member's_sign": {"agree": 3, "disagree": 0}, "on_each_pair's_order": {"agree": 3, "disagree": 0}, "mean_difference": 0.103, "mean_absolute_difference_as_percent_of_the_mean_size": 24.1, "mean_absolute_difference_in_changes_between_members_as_percent_of_their_mean_size": 33.0}}}, {"quantity": "the solution energy in the middle, against the dopants' and the host's own compounds, in eV for each atom of the first-named dopant", "methods_and_checks": ["Single points, in VASP unless another code is named, on r²SCAN+rVV10 structures that the learned potential PET-MAD searched, at 0 K with static nuclei. One-shot HSE06 is HSE06's energy and levels on r²SCAN+rVV10's orbitals, without self-consistency. Each member is in the lowest form that was found to keep its phase and its dopants' depth, and their sites in those needn't be alike. r²SCAN+rVV10's segregation energies, against 4 estimated from annealed surfaces (Y in ZrO2 and Al2O3, Ca in MgO and Mg in Al2O3): 143% off on average (our mark is 50%), and 3 are too large in size; 4 of 4 have the right sign. This missed our marks. Their trends across dopants, and the solution energies, are unchecked. A search with twice the effort, from another seed, found a lower form, by over 0.05 eV a cell, in 3 of 35 of the dopants' depths that keep their phase. The largest gain was 1.05 eV a cell, or 70% of their mean solution energy."], "members": [{"member": "HfO2", "r²SCAN+rVV10": 0.773, "r²SCAN": 0.747, "PBEsol": 0.7, "LDA": 0.712, "one-shot HSE06": 0.704}, {"member": "ZrO2", "r²SCAN+rVV10": 0.678, "r²SCAN": 0.658, "PBEsol": 0.629, "LDA": 0.653, "one-shot HSE06": 0.638}, {"member": "Hf0.5Zr0.5O2", "r²SCAN+rVV10": 0.707, "r²SCAN": 0.689, "PBEsol": 0.649, "LDA": 0.659, "one-shot HSE06": 0.659}], "agreement": {"margin": 0.03, "all methods": {"on_each_member's_sign": {"agree": 3, "disagree": 0}, "on_each_pair's_order": {"agree": 2, "disagree": 0, "too_close_to_tell": 1}}, "r²SCAN against r²SCAN+rVV10": {"on_each_member's_sign": {"agree": 3, "disagree": 0}, "on_each_pair's_order": {"agree": 2, "disagree": 0, "too_close_to_tell": 1}, "mean_difference": -0.0213, "mean_absolute_difference_as_percent_of_the_mean_size": 3.0, "mean_absolute_difference_in_changes_between_members_as_percent_of_their_mean_size": 8.4}, "PBEsol against r²SCAN+rVV10": {"on_each_member's_sign": {"agree": 3, "disagree": 0}, "on_each_pair's_order": {"agree": 2, "disagree": 0, "too_close_to_tell": 1}, "mean_difference": -0.06, "mean_absolute_difference_as_percent_of_the_mean_size": 8.3, "mean_absolute_difference_in_changes_between_members_as_percent_of_their_mean_size": 25.3}, "LDA against r²SCAN+rVV10": {"on_each_member's_sign": {"agree": 3, "disagree": 0}, "on_each_pair's_order": {"agree": 2, "disagree": 0, "too_close_to_tell": 1}, "mean_difference": -0.0447, "mean_absolute_difference_as_percent_of_the_mean_size": 6.2, "mean_absolute_difference_in_changes_between_members_as_percent_of_their_mean_size": 37.9}, "one-shot HSE06 against r²SCAN+rVV10": {"on_each_member's_sign": {"agree": 3, "disagree": 0}, "on_each_pair's_order": {"agree": 2, "disagree": 0, "too_close_to_tell": 1}, "mean_difference": -0.0523, "mean_absolute_difference_as_percent_of_the_mean_size": 7.3, "mean_absolute_difference_in_changes_between_members_as_percent_of_their_mean_size": 30.5}}}, {"quantity": "the solution energy in the top layer, against the dopants' and the host's own compounds, in eV for each atom of the first-named dopant", "methods_and_checks": ["Single points, in VASP unless another code is named, on r²SCAN+rVV10 structures that the learned potential PET-MAD searched, at 0 K with static nuclei. One-shot HSE06 is HSE06's energy and levels on r²SCAN+rVV10's orbitals, without self-consistency. Each member is in the lowest form that was found to keep its phase and its dopants' depth, and their sites in those needn't be alike. r²SCAN+rVV10's segregation energies, against 4 estimated from annealed surfaces (Y in ZrO2 and Al2O3, Ca in MgO and Mg in Al2O3): 143% off on average (our mark is 50%), and 3 are too large in size; 4 of 4 have the right sign. This missed our marks. Their trends across dopants, and the solution energies, are unchecked. A search with twice the effort, from another seed, found a lower form, by over 0.05 eV a cell, in 3 of 35 of the dopants' depths that keep their phase. The largest gain was 1.05 eV a cell, or 70% of their mean solution energy."], "members": [{"member": "HfO2", "r²SCAN+rVV10": -0.326, "r²SCAN": -0.298, "PBEsol": -0.239, "LDA": -0.257, "one-shot HSE06": -0.276}, {"member": "ZrO2", "r²SCAN+rVV10": -0.212, "r²SCAN": -0.191, "PBEsol": -0.158, "LDA": -0.164, "one-shot HSE06": -0.19}, {"member": "Hf0.5Zr0.5O2", "r²SCAN+rVV10": -0.328, "r²SCAN": -0.296, "PBEsol": -0.25, "LDA": -0.266, "one-shot HSE06": -0.277}], "agreement": {"margin": 0.03, "all methods": {"on_each_member's_sign": {"agree": 3, "disagree": 0}, "on_each_pair's_order": {"agree": 2, "disagree": 0, "too_close_to_tell": 1}}, "r²SCAN against r²SCAN+rVV10": {"on_each_member's_sign": {"agree": 3, "disagree": 0}, "on_each_pair's_order": {"agree": 2, "disagree": 0, "too_close_to_tell": 1}, "mean_difference": 0.027, "mean_absolute_difference_as_percent_of_the_mean_size": 9.4, "mean_absolute_difference_in_changes_between_members_as_percent_of_their_mean_size": 9.5}, "PBEsol against r²SCAN+rVV10": {"on_each_member's_sign": {"agree": 3, "disagree": 0}, "on_each_pair's_order": {"agree": 2, "disagree": 0, "too_close_to_tell": 1}, "mean_difference": 0.073, "mean_absolute_difference_as_percent_of_the_mean_size": 25.3, "mean_absolute_difference_in_changes_between_members_as_percent_of_their_mean_size": 28.4}, "LDA against r²SCAN+rVV10": {"on_each_member's_sign": {"agree": 3, "disagree": 0}, "on_each_pair's_order": {"agree": 2, "disagree": 0, "too_close_to_tell": 1}, "mean_difference": 0.0597, "mean_absolute_difference_as_percent_of_the_mean_size": 20.7, "mean_absolute_difference_in_changes_between_members_as_percent_of_their_mean_size": 18.1}, "one-shot HSE06 against r²SCAN+rVV10": {"on_each_member's_sign": {"agree": 3, "disagree": 0}, "on_each_pair's_order": {"agree": 2, "disagree": 0, "too_close_to_tell": 1}, "mean_difference": 0.041, "mean_absolute_difference_as_percent_of_the_mean_size": 14.2, "mean_absolute_difference_in_changes_between_members_as_percent_of_their_mean_size": 25.0}}}, {"quantity": "the change in the top's vacuum level over the bottom's, with the dopants in the top layer, in eV", "methods_and_checks": ["Single points, in VASP unless another code is named, on r²SCAN+rVV10 structures that the learned potential PET-MAD searched, at 0 K with static nuclei. One-shot HSE06 is HSE06's energy and levels on r²SCAN+rVV10's orbitals, without self-consistency. Each member is in the lowest form that was found to keep its phase and its dopants' depth, and their sites in those needn't be alike. It hasn't been checked against measurements. A search with twice the effort, from another seed, found a lower form, by over 0.05 eV a cell, in 3 of 35 of the dopants' depths that keep their phase. The largest gain was 1.05 eV a cell, or 70% of their mean solution energy. A doped film often has several nearly tied forms, and which is lowest can change the vacuum's step by 1 eV, or as much as its whole size."], "members": [{"member": "HfO2", "r²SCAN+rVV10": -0.31, "r²SCAN": -0.31, "PBEsol": -0.31, "LDA": -0.32}, {"member": "ZrO2", "r²SCAN+rVV10": -0.27, "r²SCAN": -0.27, "PBEsol": -0.27, "LDA": -0.27}, {"member": "Hf0.5Zr0.5O2", "r²SCAN+rVV10": -0.33, "r²SCAN": -0.33, "PBEsol": -0.33, "LDA": -0.33}], "agreement": {"margin": 0.05, "all methods": {"on_each_member's_sign": {"agree": 3, "disagree": 0}, "on_each_pair's_order": {"agree": 1, "disagree": 0, "too_close_to_tell": 2}}, "r²SCAN against r²SCAN+rVV10": {"on_each_member's_sign": {"agree": 3, "disagree": 0}, "on_each_pair's_order": {"agree": 1, "disagree": 0, "too_close_to_tell": 2}, "mean_difference": 0.0, "mean_absolute_difference_as_percent_of_the_mean_size": 0.0, "mean_absolute_difference_in_changes_between_members_as_percent_of_their_mean_size": null}, "PBEsol against r²SCAN+rVV10": {"on_each_member's_sign": {"agree": 3, "disagree": 0}, "on_each_pair's_order": {"agree": 1, "disagree": 0, "too_close_to_tell": 2}, "mean_difference": 0.0, "mean_absolute_difference_as_percent_of_the_mean_size": 0.0, "mean_absolute_difference_in_changes_between_members_as_percent_of_their_mean_size": null}, "LDA against r²SCAN+rVV10": {"on_each_member's_sign": {"agree": 3, "disagree": 0}, "on_each_pair's_order": {"agree": 1, "disagree": 0, "too_close_to_tell": 2}, "mean_difference": -0.00333, "mean_absolute_difference_as_percent_of_the_mean_size": 1.1, "mean_absolute_difference_in_changes_between_members_as_percent_of_their_mean_size": null}}}]}